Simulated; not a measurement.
{"formula": "Fr4KF5", "space_group": "I4/m", "property": "spin–orbit splittings at the band edges", "method": {"name": "r²SCAN with spin–orbit coupling", "program": "dft", "known_error": "In our tests on 11 semiconductors with no atom heavier than tellurium, r²SCAN's split-off energies were typically 5% under the measured ones (in Carrier and Wei, arXiv:cond-mat/0403409), while its gaps are usually too narrow, and its spin splittings have had only one test against measurement (Sakano et al., arXiv:1205.3005)."}, "notes": ["The bands, and so the gap, were made self-consistent with spin–orbit coupling, with no atom moved.", "The crystal has an inversion, which with time reversal keeps every level twofold, so no band's spins are split.", "Coordinates of k are in the reciprocal axes of the conventional cell.", "The remaining notes are on the crystal's structure and ground state.", "Nearly all the compounds of Fr from which the hull is built are copies of like elements' compounds, so a missing competing phase is likelier than usual.", "The gap of a halide in r²SCAN is typically 25 to 35% too narrow, by our tests.", "With spin–orbit coupling a gap in r²SCAN is usually too narrow, so it needn't be nearer the real one than the gap without."], "values": {"r²SCAN_gap_without_the_coupling_eV": 5.33, "r²SCAN_gap_with_the_coupling_eV": 5.17, "valence_top_at": "zone-boundary point k = (1, 0, 0)", "conduction_bottom_at": "Γ", "valence_spin_splitting_meV": 0, "valence_spin_splitting_coefficient_α_eV_Å": 0, "conduction_spin_splitting_meV": 0, "conduction_spin_splitting_coefficient_α_eV_Å": 0}, "structure": {"cell": {"a": 9.494, "c": 6.035}, "sites": [["Fr", "8h", 0.2015, 0.4024, 0], ["K", "2a", 0, 0, 0], ["F", "2b", 0, 0, 0.5], ["F", "8h", 0.0921, 0.7298, 0]], "relaxed_in": "r²SCAN", "starting_structure": "a guess, made by putting other elements into another crystal's structure, with its cell estimated from like compounds, by learned potentials and a fit to DFT's volumes"}, "ground_state": {"method": "r²SCAN", "program": "dft", "energy_above_hull_meV_per_atom": 22, "magnetic_order": "none"}, "notes_on_the_results": {"notes": ["Without the coupling, neither edge is a threefold level that lies clear of the other bands, so no split-off energy is given."]}, "run_times": {"this_property": ["r²SCAN+SOC single point with band energies (10 atoms, 32 k-points, with a search for the band edges over many further k-points): 3.0 min on 16 vCPUs (Intel Xeon)."]}}